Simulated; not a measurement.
{"material": "amorphous Si₇₀Al₃₀ oxynitride with 20% N", "family": "silicate glasses and oxynitrides", "design": {"base": "Si", "second": "Al", "second_percent": 30, "third": null, "third_percent": 0, "fourth": null, "fourth_percent": 0, "nitrogen": 20}, "nominal_atomic_percent": {"Al": 11.19, "N": 12.54, "O": 50.17, "Si": 26.1}, "method": "One cell of this glass, which learned potentials quenched from the melt and DFT then relaxed. One cell's values scatter about the glass's. Springs kept the hot anions from pairing. So fast a quench leaves more disorder than a real glass has, and the composition may really crystallise or unmix. VASP then calculated the cells in r²SCAN+rVV10 at one k-point, without spin. A cell counts as relaxed if no force is over 0.15 eV/Å. A learned potential proposes how the ions follow a strain or a field, and directions in which it slides are pinned. That can leave one cell's modulus a fifth too high. The moduli are Voigt's averages, an upper bound. Neighbours are counted within 1.32 times the cation's usual distance to its three nearest anions, and their means are over the cations. The mean bond length averages each kind of bond's median. The formation energy is from the elements' crystals and molecules, whose runs had their own cutoff and k-meshes, with no correction. The electrons' responses are plain r²SCAN's. The spectrum is of independent electrons on a finer mesh, with the empty bands raised by HSE06's shift. Tauc's line is fitted where α is 30,000 to 200,000 per cm, and no gap is given where it ends well below the cells' lowest transitions. The index is at 633 nm, from ε∞ in a finite field, with that spectrum's dispersion.", "check_against_measurements": {"summary": "Against measurements on dense films and bulk glasses of oxides and oxynitrides, this method's mean error, and its root-mean-square error in a change, were: density 1% low and 5% (45 cases); Young's modulus 18% low and 21% (29 cases); index 1% high and 3% (34 cases); dielectric constant κ 3% low and 37% (76 cases); Tauc gap 13% low and 23% (31 cases, and 1 with no value). Over amorphous materials of all sorts, they were 1% high and 2% for 50 bond lengths, and 1% high and 13% for 53 coordination numbers. No formation energy or thermal conductivity was compared.", "properties": {"density": {"bar": "met", "least_change_taken_as_resolved": "12%"}, "Young's modulus": {"bar": "missed, with an error in a change of 21% (23% among films), against a bar of 11% and 64% for predicting no change", "least_change_taken_as_resolved": "26%"}, "refractive index": {"bar": "missed, with an error in a change of 4.1% among films, against a bar of 3.5% and 19% for predicting no change", "least_change_taken_as_resolved": "7%"}, "dielectric constant κ": {"bar": "missed, with an error in a change of 37% (45% among films), against a bar of 15% and 90% for predicting no change", "least_change_taken_as_resolved": "57%"}, "Tauc gap": {"bar": "missed, with an error in a change of 23%, against a bar of 9% and 39% for predicting no change", "least_change_taken_as_resolved": "26%"}, "mean bond length": {"bar": "missed, with an error in a change of 2.7% among films, against a bar of 2% and 22% for predicting no change", "least_change_taken_as_resolved": "4%"}, "mean coordination number": {"bar": "missed, with an error in a change of 13% (15% among films), against a bar of 10% and 69% for predicting no change", "least_change_taken_as_resolved": "17%"}}}, "atoms_in_the_cell": {"Al": 11, "N": 13, "O": 51, "Si": 27}, "density_g_per_cm3": 2.328, "youngs_modulus_gpa": 72.297, "mean_coordination": 3.868, "mean_bond_length_angstrom": 1.675, "formation_energy_ev_per_atom": -2.53, "static_dielectric_constant": 5.072, "refractive_index": 1.57, "tauc_gap_ev": 5.284, "bulk_modulus_gpa": 42.789, "shear_modulus_gpa": 29.669, "electronic_dielectric_constant": 2.425, "hse06_gap_between_levels_at_gamma_ev": 4.712, "failures": [], "structure_from_the_learned_potential": {"cubic_cell_side_angstrom": 11.358, "positions_angstrom": {"Al": [[7.913, 6.668, 2.571], [8.853, 3.952, 3.571], [10.489, 7.235, 9.809], [3.586, 2.714, 8.53], [3.386, 8.857, 8.077], [0.875, 0.35, 1.472], [1.384, 7.309, 0.226], [2.02, 1.957, 6.007], [0.014, 0.931, 7.804], [0.666, 3.943, 4.139], [6.032, 10.057, 7.188]], "N": [[4.911, 8.047, 10.925], [4.161, 10.694, 0.299], [3.653, 1.072, 9.35], [2.155, 3.105, 4.59], [8.784, 6.613, 7.24], [0.17, 8.318, 10.704], [6.733, 8.627, 6.365], [0.314, 11.083, 11.086], [1.691, 0.182, 7.08], [4.338, 10.359, 7.566], [3.552, 1.933, 6.937], [8.962, 11.17, 9.713], [2.323, 7.767, 3.374]], "O": [[11.165, 7.186, 5.981], [9.16, 8.658, 5.346], [1.27, 10.277, 2.405], [7.061, 6.913, 1.091], [2.586, 8.605, 0.867], [7.536, 3.853, 4.674], [8.857, 2.749, 2.384], [8.98, 6.483, 9.998], [7.739, 4.554, 8.564], [7.289, 11.074, 7.955], [2.257, 6.291, 10.535], [10.944, 1.588, 9.341], [6.511, 10.138, 4.258], [0.627, 6.597, 1.561], [10.828, 4.748, 6.75], [4.933, 3.303, 4.788], [4.788, 7.93, 4.567], [2.575, 9.419, 9.788], [6.465, 2.884, 6.844], [2.82, 3.949, 0.19], [11.032, 8.052, 3.56], [8.951, 9.059, 7.925], [5.755, 0.398, 2.381], [2.037, 8.705, 7.067], [2.909, 4.184, 8.954], [0.274, 2.297, 6.622], [0.142, 9.762, 5.667], [5.998, 9.236, 1.66], [4.721, 5.449, 10.23], [3.825, 9.968, 2.846], [2.105, 1.601, 1.328], [6.634, 6.886, 9.046], [11.271, 6.562, 8.476], [4.212, 7.43, 8.432], [9.437, 1.26, 0.368], [3.649, 5.457, 4.056], [10.375, 3.421, 4.624], [7.55, 2.123, 9.091], [0.278, 10.029, 8.529], [4.631, 6.984, 2.116], [6.166, 0.338, 10.372], [9.059, 5.516, 2.933], [3.817, 3.336, 2.461], [6.738, 1.325, 4.679], [10.928, 1.025, 2.427], [0.705, 5.576, 3.899], [9.942, 0.129, 7.134], [4.547, 2.005, 0.319], [9.051, 2.812, 6.99], [7.239, 7.58, 3.828], [8.356, 0.237, 2.772]], "Si": [[6.412, 2.848, 5.193], [3.391, 0.419, 7.739], [6.918, 0.197, 3.525], [3.63, 3.805, 3.99], [7.452, 0.582, 9.485], [10.312, 0.631, 10.508], [5.684, 7.732, 1.11], [10.506, 6.28, 7.12], [4.585, 0.712, 10.712], [1.043, 9.929, 6.996], [2.429, 9.233, 2.501], [9.406, 1.307, 2.02], [0.804, 6.947, 3.102], [3.262, 2.675, 1.096], [8.341, 8.169, 6.665], [10.38, 3.309, 6.284], [3.641, 9.196, 11.065], [9.007, 10.648, 8.096], [5.125, 6.908, 9.631], [3.874, 6.993, 3.576], [4.967, 10.481, 1.818], [3.137, 4.979, 10.347], [7.701, 3.133, 7.846], [8.025, 6.127, 8.751], [10.737, 8.451, 5.085], [0.744, 9.759, 10.117], [6.303, 8.548, 4.676]]}}, "structure_relaxed_by_dft": {"cubic_cell_side_angstrom": 11.355, "positions_angstrom": {"Al": [[7.909, 6.666, 2.568], [8.854, 3.96, 3.581], [10.486, 7.256, 9.807], [3.583, 2.71, 8.504], [3.377, 8.84, 8.069], [0.878, 0.356, 1.472], [1.398, 7.312, 0.224], [2.018, 1.936, 5.994], [0.009, 0.941, 7.794], [0.668, 3.944, 4.139], [6.023, 10.047, 7.185]], "N": [[4.914, 8.05, 10.921], [4.151, 10.7, 0.303], [3.655, 1.071, 9.341], [2.151, 3.099, 4.59], [8.775, 6.602, 7.232], [0.177, 8.323, 10.717], [6.724, 8.612, 6.365], [0.323, 11.089, 11.084], [1.678, 0.179, 7.079], [4.326, 10.344, 7.559], [3.555, 1.914, 6.917], [8.966, 11.153, 9.716], [2.322, 7.768, 3.378]], "O": [[11.141, 7.159, 5.934], [9.146, 8.655, 5.337], [1.277, 10.285, 2.407], [7.062, 6.908, 1.089], [2.587, 8.611, 0.868], [7.531, 3.863, 4.676], [8.863, 2.749, 2.402], [8.999, 6.463, 9.988], [7.731, 4.546, 8.571], [7.288, 11.059, 7.958], [2.27, 6.297, 10.529], [10.927, 1.585, 9.335], [6.502, 10.138, 4.268], [0.644, 6.589, 1.553], [10.832, 4.744, 6.803], [4.929, 3.295, 4.788], [4.778, 7.928, 4.571], [2.577, 9.418, 9.783], [6.467, 2.876, 6.848], [2.82, 3.95, 0.185], [11.028, 8.06, 3.538], [8.959, 9.05, 7.916], [5.752, 0.407, 2.393], [2.024, 8.699, 7.066], [2.918, 4.182, 8.945], [0.279, 2.299, 6.614], [0.129, 9.748, 5.667], [5.997, 9.244, 1.658], [4.73, 5.45, 10.233], [3.828, 9.969, 2.852], [2.111, 1.598, 1.321], [6.644, 6.891, 9.052], [11.276, 6.639, 8.453], [4.219, 7.425, 8.423], [9.427, 1.246, 0.375], [3.655, 5.455, 4.052], [10.372, 3.446, 4.639], [7.563, 2.104, 9.09], [0.263, 10.011, 8.532], [4.629, 6.996, 2.115], [6.159, 0.332, 10.368], [9.065, 5.527, 2.944], [3.814, 3.342, 2.46], [6.741, 1.327, 4.692], [10.928, 1.028, 2.428], [0.701, 5.574, 3.89], [9.937, 0.134, 7.13], [4.553, 2.012, 0.32], [9.054, 2.811, 6.996], [7.226, 7.58, 3.813], [8.352, 0.233, 2.777]], "Si": [[6.41, 2.853, 5.199], [3.389, 0.41, 7.735], [6.915, 0.198, 3.536], [3.624, 3.801, 3.993], [7.454, 0.565, 9.492], [10.312, 0.629, 10.51], [5.687, 7.736, 1.108], [10.503, 6.291, 7.113], [4.577, 0.719, 10.708], [1.03, 9.923, 6.997], [2.432, 9.233, 2.506], [9.402, 1.304, 2.028], [0.804, 6.945, 3.095], [3.266, 2.681, 1.094], [8.332, 8.16, 6.66], [10.383, 3.318, 6.298], [3.644, 9.2, 11.061], [9.012, 10.639, 8.094], [5.131, 6.909, 9.628], [3.868, 6.992, 3.574], [4.965, 10.489, 1.819], [3.146, 4.979, 10.339], [7.702, 3.125, 7.854], [8.026, 6.119, 8.749], [10.721, 8.447, 5.066], [0.745, 9.759, 10.117], [6.297, 8.543, 4.679]]}}, "run_times": ["melt and quench on the learned potential PET-MAD-S 1.6 (with VASP's single points, to correct its pressure), 6 runs (99 to 102 atoms): 4,053 to 7,033 s each on 4 vCPUs (AMD EPYC).", "r²SCAN+rVV10 relaxation in VASP, 6 runs (99 to 102 atoms): 132 to 556 s each on 16 vCPUs (AMD EPYC, Intel Xeon).", "r²SCAN response to a field in VASP, 4 runs (99 to 102 atoms): 848 to 1,793 s each on 16 vCPUs (AMD EPYC, Intel Xeon).", "r²SCAN response to a field in VASP (again, by damped steps, as the Born charges had missed their sum rule), 2 runs (102 atoms): 1,173 to 4,031 s each on 16 vCPUs (AMD EPYC).", "r²SCAN+rVV10 force constants in VASP, 4 runs (99 to 102 atoms): 459 to 574 s each on 16 vCPUs (AMD EPYC, Intel Xeon).", "r²SCAN+rVV10 elastic constants in VASP, 6 runs (99 to 102 atoms): 558 to 1,113 s each on 16 vCPUs (AMD EPYC, Intel Xeon).", "HSE06 levels in VASP, 4 runs (99 to 102 atoms): 126 to 255 s each on 16 vCPUs (AMD EPYC).", "r²SCAN optical spectrum in VASP, 4 runs (99 to 102 atoms): 358 to 476 s each on 16 vCPUs (AMD EPYC, Intel Xeon)."]}